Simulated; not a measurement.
{"title": "On NiCl₂(10-14), Htfac hands one tfac to one Ni atom, and leaves with one of the surface's halogen atoms", "sort": "barrier of a ligand exchange", "process": "A model of a step in thermal atomic layer etching. Materials and reagents are varied systematically, so this pair needn't be a known or workable etch.", "equation": "Cl* + Htfac → tfac* + HCl", "notation": "A star marks what is bound to the surface. Each gas is the one written molecule, though some would condense or form dimers, as those of Al and Ga do strongly. tfac is trifluoroacetylacetonate.", "surface": "NiCl₂(10-14). The reacting atom is one of the top Ni atoms, chosen for its low coordination. It starts with 5 Cl as neighbours, of which no Cl is terminal. Only paths that hand the ligand to that atom were searched.", "series": [{"series": "On chlorides, heavier halides and chlorinated surfaces, Htfac hands one tfac to a metal atom, and leaves with one of the surface's halogen atoms", "what_changes": "the surface", "here": "NiCl₂(10-14)"}, {"series": "On the (10-14) face of a dichloride of the CdCl₂ type, Htfac hands one tfac to a metal atom, and leaves with one of the surface's halogen atoms", "what_changes": "the compound", "here": "NiCl₂"}, {"series": "On NiCl₂(10-14), HL hands one L to one Ni atom, and leaves with one of the surface's halogen atoms", "what_changes": "the ligand L", "here": "tfac"}], "method": {"slab": "The slab was cut from the crystal, at r²SCAN+rVV10's lattice, as a stoichiometric and nonpolar one whose ending the learned potential PET-MAD chose. Both its sides were relaxed in r²SCAN+rVV10 before its lowest atoms were held. Its ions start in high spin, all parallel. The searches for lower electronic states keep that order, and no Hubbard U is used. For this record DFT relaxed all but the 18 held atoms of the slab's 72 (Ni₂₄Cl₄₈), in a periodic cell of 12.48 by 12.48 Å at 112° (1.44 nm²) that is 25 Å high.", "dft": "Plane-wave PAW DFT, with a cutoff of 570 eV (around which the plane waves fade out), the Γ point alone, Gaussian smearing of 0.02 eV and a dipole correction. Each gas is one molecule in a box, at the same cutoff. Structures were converged on r²SCAN+rVV10's own forces, to 0.03 eV/Å unless a doubt says otherwise, by our optimiser, in which a learned potential only chooses the next point. Each energy is then a single point with a search for lower electronic states, magnetic ones included. The values in HSE06-D3(BJ), rev-vdW-DF2, RPBE and ωB97M-V are such single points on r²SCAN+rVV10's structures, and not those methods' own minima or saddles. RPBE has no dispersion term, so can put a state that dispersion binds, as it does a large adsorbed molecule, far too high.", "search": "Paths were searched with the potential PET-MAD (PET-MAD-S 1.6, learned from r²SCAN without spin), with D3(BJ) added. From 32 choices of reacting atoms it relaxed 332 poses with the bonds half made, tried to climb from 66 of them to saddles, and drove the bonds from 30 other starts, and found 6 paths, repeats included. The choices were of these sorts: H goes to a bridging Cl of the same Ni atom; H goes to a bridging Cl that isn't bonded to that Ni atom. 2 of the lowest paths were then tried in the DFT run that was kept. A path, or another reaction altogether, may exist. Where a path's products lie above its saddle, it was ranked mostly by their energy in the potential. That potential was shown Mg in place of Ni, and Zn for the reacting atom.", "warnings": "The optimiser's points go through the program's interface for dynamics, which can warn of a trajectory's energy whenever the search jumps to an unrelated structure. A real change of electronic state at a given structure shows against its single point, and is then listed as a doubt."}, "known_errors": ["This sort missed our check against the temperatures at which chlorosilanes begin to exchange Cl for F on fluoride powders, which tests only an order. Over 14 cases, the path's highest point over the free reagent in r²SCAN+rVV10 put 16 of 22 like pairs (73%) in the measured order, where the mark was 75% and chance gives 50%. No other reagent or sort of surface was tested. Si(CH₃)₄, which doesn't react, lay above SiCl₄ on 5 of the 5 fluorides that have both values, where the mark was 5 of 6. No single step's measured barrier was found.", "A search with twice the effort and another seed led DFT to a highest saddle or a product over 0.1 eV lower in 8 of 28 repeated cases (by up to 1.19 eV), and to another sort of outcome in 3. On bare oxides alone, it found a lower one in 4 of 7. A finer k-mesh changed 14 cases' energies by 0.003 eV on average (0.4% of their mean size), and by at most 0.01.", "Molecules and crystals passed our check of the changes between like cases, against measured or tabulated enthalpies, which include the vibrations that these energies lack. r²SCAN+rVV10's mean errors, with their shares of the enthalpies' mean size, were 0.17 eV (5%) for 19 sublimations of halides, 0.10 eV (9%) for 13 gaseous dimers and adducts, 0.31 eV (33%) for 9 gas reactions that each exchange two to four F for Cl (half of it from InF₃ alone) and 0.33 eV (35%) for 4 reactions that form gaseous acetylacetonates. In the first two groups its values mostly lie above the enthalpies. On r²SCAN+rVV10's structures the four shares were 4, 8, 50 and 52% in HSE06-D3(BJ); 11, 10, 39 and 46% in rev-vdW-DF2; 43, 42, 41 and 53% in RPBE; 4, 5, 35 and 24% in ωB97M-V.", "Energies are electronic ones, extrapolated to no smearing, with no zero-point, thermal or entropy terms and no spin–orbit coupling. They hold for this slab and coverage, and the slab's size wasn't varied for this case.", "No deeper bound state was searched for in this case."], "reacting_bonds": {"where_the_product's_search_began": "H goes to a bridging Cl of the same Ni atom", "bonds_to_form": ["O83–Ni23", "H73–Cl66"], "bonds_to_break": ["H73–O83"], "bonds_free_to_break_or_stay": ["Cl66–Ni22", "Cl66–Ni23"]}, "outcome": "No path for this step was found, so the barrier is unknown. The search ended thus: “The search hadn't ended after 540 DFT calculations.” The product is the lowest that a separate search with the potential found, relaxed by DFT.", "values": [{"quantity": "barrier", "definition": "No path was found.", "eV": null}, {"quantity": "adsorption energy", "definition": "The energy of the adsorbed complex less that of the reactants apart. It's negative where the gas binds, before it reacts. Only places near the reacting sites were searched.", "eV": {"r²SCAN+rVV10": -0.96, "HSE06-D3(BJ)": -0.78, "rev-vdW-DF2": -0.69, "RPBE": 0.3, "ωB97M-V": -1.02}, "agreement": "The slab's 4 methods with dispersion agree on the sign, and span 0.33 eV, or 34% of r²SCAN+rVV10's value. RPBE, without dispersion, has the opposite sign to r²SCAN+rVV10."}, {"quantity": "reaction energy", "definition": "The energy of the products apart less that of the reactants apart. It's negative where the step releases energy.", "eV": {"r²SCAN+rVV10": 0.19, "HSE06-D3(BJ)": 0.31, "rev-vdW-DF2": 0.34, "RPBE": 0.87, "ωB97M-V": 0.1}, "agreement": "The slab's 4 methods with dispersion agree on the sign, and span 0.24 eV, or 126% of r²SCAN+rVV10's value. RPBE, without dispersion, has the same sign as r²SCAN+rVV10."}], "notes": ["DFT also converged a saddle of a proposed path, at -0.26 eV from the reactants apart, which isn't on the path that is given.", "HSE06-D3(BJ)'s values are less sure, since the program warned of the surface after the step (dispersion reference change)."], "states": {"about": "All of these are r²SCAN+rVV10's, unless a key names another method. An atom's number is its place in the cell, and a bonded neighbour is any atom within about 1.3 times the sum of the covalent radii, which at a saddle can be a mere contact. Energies count from the surface before the step, with any arriving gas far away. Stiff vibrations are the harmonic ones above 1300 cm⁻¹, of the atoms around the reacting bonds alone. Atoms' moments are Hirshfeld's. A slab's gap and edges are those of the whole thin slab at its k-points, surface states and underside included, so they aren't the material's own. Where a molecule has no bound empty level, its LUMO is a state of its box. The dipole is the whole cell's, and is positive where its positive end is on top.", "in_order": [{"state": "the surface before the step", "is": "a minimum", "lengths_Å": {"Cl66–Ni22": 2.3, "Cl66–Ni23": 2.3}, "bonded_neighbours_Å": {"Ni22": "Cl66 2.30, Cl65 2.30, Cl46 2.32, Cl55 2.41, Cl57 2.41", "Ni23": "Cl66 2.30, Cl61 2.30, Cl48 2.32, Cl57 2.41, Cl58 2.41", "Cl66": "Ni23 2.30, Ni22 2.30"}, "bader_charges_e": {"Ni22": 1.11, "Ni23": 1.11, "Cl66": -0.57}, "moments_muB": {"cell": 48.0, "Ni23": 1.62}, "gap_eV": {"r²SCAN+rVV10": 1.77, "HSE06-D3(BJ)": 3.66}, "band_edges_from_the_vacuum_eV": {"r²SCAN+rVV10": {"highest_filled": -6.74, "lowest_empty": -4.97}, "HSE06-D3(BJ)": {"highest_filled": -7.54, "lowest_empty": -3.88}}, "dipole_e_Å": 0.0}, {"state": "the arriving gas", "is": "a molecule of C₅H₅O₂F₃", "lengths_Å": {"H73–O83": 1.02}, "stiff_vibrations_per_cm": [1387, 1580, 2753], "bonded_neighbours_Å": {"H73": "O83 1.02", "O83": "H73 1.02, C81 1.31"}, "bader_charges_e": {"H73": 0.65, "O83": -1.19}, "homo_lumo_gap_eV": {"r²SCAN+rVV10": 3.8, "HSE06-D3(BJ)": 4.66}}, {"state": "the adsorbed complex", "is": "a minimum off the path, the lowest that was found with the gas whole, which may lie at another site", "energy_eV": -0.96, "lengths_Å": {"H73–O83": 1.0, "O74–Ni24": 2.16, "O83–Ni23": 2.48}, "stiff_vibrations_per_cm": [1344, 1469, 3111], "bonded_neighbours_Å": {"Ni23": "Cl61 2.31, Cl66 2.32, Cl48 2.35, Cl57 2.41, Cl58 2.42", "Ni24": "O74 2.16, Cl62 2.33, Cl61 2.34, Cl59 2.41, Cl60 2.42, Cl58 2.46", "H73": "O83 1.00", "O74": "C75 1.25, Ni24 2.16", "O83": "H73 1.00, C81 1.32"}, "bader_charges_e": {"Ni23": 1.13, "Ni24": 1.17, "H73": 0.65, "O74": -1.2, "O83": -1.2, "sum over the atoms from the gas": 0.03}, "moments_muB": {"cell": 48.0, "Ni23": 1.61}, "gap_eV": {"r²SCAN+rVV10": 1.7, "HSE06-D3(BJ)": 3.32}, "dipole_e_Å": 0.62, "other_bonds_since_the_reactants": "Ni24–O74 formed"}, {"state": "the surface after the step", "is": "a minimum", "lengths_Å": {"O83–Ni23": 2.09}, "stiff_vibrations_per_cm": [1386], "bonded_neighbours_Å": {"Ni22": "O74 1.96, O83 2.11, Cl65 2.38, Cl57 2.42, Cl55 2.44, Cl46 2.45", "Ni23": "O83 2.09, Cl61 2.31, Cl48 2.32, Cl57 2.36, Cl58 2.41", "O83": "C81 1.30, Ni23 2.09, Ni22 2.11"}, "bader_charges_e": {"Ni22": 1.21, "Ni23": 1.16, "O83": -1.22}, "moments_muB": {"cell": 48.0, "Ni23": 1.64}, "gap_eV": {"r²SCAN+rVV10": 1.61, "HSE06-D3(BJ)": 3.36}, "band_edges_from_the_vacuum_eV": {"r²SCAN+rVV10": {"highest_filled": -6.71, "lowest_empty": -5.1}, "HSE06-D3(BJ)": {"highest_filled": -7.4, "lowest_empty": -4.05}}, "dipole_e_Å": 0.04, "other_bonds_since_the_reactants": "Ni22–O74 and Ni22–O83 formed"}, {"state": "the leaving gas", "is": "a molecule of HCl", "lengths_Å": {"H73–Cl66": 1.28}, "stiff_vibrations_per_cm": [2970], "bonded_neighbours_Å": {"Cl66": "H73 1.28", "H73": "Cl66 1.28"}, "bader_charges_e": {"Cl66": -0.29, "H73": 0.29}, "homo_lumo_gap_eV": {"r²SCAN+rVV10": 7.77, "HSE06-D3(BJ)": 8.29}}]}, "structures": {"about": "Positions in Å of the reacting groups and the atoms that hold them, with the vacuum along +z. The minima and saddles are r²SCAN+rVV10's. The slab is periodic in its plane, so two bonded atoms may be printed a cell apart.", "the surface before the step": "Ni22 6.80 3.92 13.48; Ni23 9.66 1.99 13.48; Cl46 6.87 4.02 11.16; Cl48 9.73 2.09 11.16; Cl55 6.31 6.27 13.55; Cl57 9.17 4.35 13.55; Cl58 12.03 2.42 13.55; Cl61 10.27 -0.20 13.86; Cl65 4.54 3.66 13.86; Cl66 7.41 1.73 13.87", "the surface after the step": "Ni22 6.96 4.08 13.80; Ni23 9.71 2.12 13.57; Cl46 6.94 4.03 11.35; Cl48 9.73 2.12 11.25; Cl55 6.30 6.41 13.55; Cl57 9.34 4.45 13.59; Cl58 12.10 2.47 13.56; Cl61 10.31 -0.09 13.88; Cl65 4.62 3.67 13.85; O74 6.96 4.43 15.73; C75 6.65 3.52 16.54; C76 6.21 4.06 17.91; F77 7.22 4.72 18.49; F78 5.19 4.91 17.75; F79 5.81 3.09 18.75; C80 6.70 2.14 16.34; C81 7.30 1.52 15.25; C82 7.52 0.04 15.32; O83 7.72 2.16 14.21; H84 6.35 1.50 17.15; H85 6.69 -0.43 15.85; H86 7.62 -0.39 14.33; H87 8.43 -0.17 15.88"}, "run_times": ["search for a molecule's low forms with the learned potential OrbMol-v2, 2 runs (2 to 15 atoms): 9 to 101 s each on 8 vCPUs (AMD EPYC).", "search for the step's paths with the learned potential PET-MAD and D3(BJ), 2 runs (87 atoms): 4,563 to 7,373 s each on 16 vCPUs (AMD EPYC, Intel Xeon).", "r²SCAN+rVV10 relaxation, with the learned potential PET-MAD choosing the steps, 17 runs (72 to 87 atoms): 152 to 585 s each on 16 vCPUs (AMD EPYC, Intel Xeon, Intel Xeon 6975P-C).", "r²SCAN+rVV10 single point, with a search for lower electronic states, 17 runs (72 to 87 atoms): 85 to 451 s each on 16 vCPUs (AMD EPYC, AMD EPYC 9755, Intel Xeon 6975P-C, Intel Xeon Platinum 8488C).", "r²SCAN+rVV10 relaxation of a molecule in the DFT code, with the learned potential PET-MAD choosing the steps, 3 runs (2 to 15 atoms): 12 to 207 s each on 8 vCPUs (AMD EPYC, Intel Xeon).", "r²SCAN+rVV10 single point of a molecule in the DFT code, with a search for lower electronic states, 4 runs (2 to 15 atoms): 19 to 65 s each on 8 vCPUs (AMD EPYC).", "r²SCAN+rVV10 search for saddles and their ends in the DFT code, with the learned potential PET-MAD choosing the steps, 2 runs (87 atoms): 21,682 to 30,525 s each on 16 vCPUs (AMD EPYC).", "search for the lowest product with the learned potential PET-MAD and D3(BJ) (87 atoms): 337 s on 16 vCPUs (AMD EPYC).", "rev-vdW-DF2 single point of a molecule in the DFT code, with a search for lower electronic states, 3 runs (2 to 15 atoms): 13 to 43 s each on 8 vCPUs (AMD EPYC, Intel Xeon).", "RPBE single point of a molecule in the DFT code, with a search for lower electronic states, 3 runs (2 to 15 atoms): 6 to 17 s each on 8 vCPUs (AMD EPYC).", "HSE06-D3(BJ) single point of a molecule in the DFT code, with a search for lower electronic states, 2 runs (15 atoms): 9 to 19 s each on one H200.", "ωB97M-V single point of a molecule in the DFT code, with a search for lower electronic states, 2 runs (15 atoms): 18 to 22 s each on one H200.", "HSE06-D3(BJ) single point of a molecule in the DFT code, with a search for lower electronic states, 2 runs (2 atoms): 16 to 17 s each on 8 vCPUs (AMD EPYC).", "ωB97M-V single point of a molecule in the DFT code, with a search for lower electronic states, 2 runs (2 atoms): 60 to 66 s each on 8 vCPUs (AMD EPYC, Intel Xeon).", "rev-vdW-DF2 single point, with a search for lower electronic states, 7 runs (72 to 87 atoms): 80 to 201 s each on 16 vCPUs (AMD EPYC, AMD EPYC 9755, Intel Xeon 6975P-C, Intel Xeon Platinum 8488C).", "RPBE single point, with a search for lower electronic states, 7 runs (72 to 87 atoms): 45 to 139 s each on 16 vCPUs (AMD EPYC, Intel Xeon 6975P-C).", "HSE06-D3(BJ) single point, with a search for lower electronic states, 2 runs (72 to 85 atoms): 25 s each on one H200.", "ωB97M-V single point, with a search for lower electronic states, 2 runs (72 to 85 atoms): 49 to 66 s each on one H200.", "HSE06-D3(BJ) single point, with a search for lower electronic states, 5 runs (72 to 87 atoms): 21 to 31 s each on one H100.", "ωB97M-V single point, with a search for lower electronic states, 5 runs (72 to 87 atoms): 55 to 74 s each on one H100.", "r²SCAN+rVV10 force constants by finite differences in the DFT code, 6 runs (72 to 87 atoms): 857 to 2,464 s each on 16 vCPUs (AMD EPYC, Intel Xeon, Intel Xeon 6975P-C).", "r²SCAN+rVV10 force constants by finite differences in the DFT code, 2 runs (2 to 15 atoms): 21 to 144 s each on 8 vCPUs (AMD EPYC, Intel Xeon).", "search for low forms with the learned potential PET-MAD and D3(BJ) (85 atoms): 1,467 s on 16 vCPUs (AMD EPYC).", "anneals by molecular dynamics, and relaxations with a learned potential, and not DFT (85 atoms): 95 s on one shared H100.", "r²SCAN+rVV10 relaxation of a molecule in the DFT code, with the learned potential OrbMol-v2 choosing the steps, 2 runs (2 to 15 atoms): 13 to 47 s each on 16 vCPUs (AMD EPYC).", "r²SCAN+rVV10 single point of a molecule in the DFT code, with a search for lower electronic states (15 atoms): 43 s on 16 vCPUs (AMD EPYC).", "rev-vdW-DF2 single point of a molecule in the DFT code, with a search for lower electronic states (15 atoms): 20 s on 16 vCPUs (AMD EPYC).", "RPBE single point of a molecule in the DFT code, with a search for lower electronic states (15 atoms): 10 s on 16 vCPUs (AMD EPYC)."]}